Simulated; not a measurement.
{"series": "Decomposition of RuCp(CO)2(L) in the gas", "what_changes": "the ligand L", "about": "These values are gathered from the members' own records, and the series may have further members that aren't given here. A pair of members is compared in the methods that have both. The methods disagree on it if two put it in opposite orders, each by more than any stated margin, and it's otherwise too close to tell if one is within that margin. Signs are counted likewise. A percentage is null where the mean size is within the margin. Agreement between methods doesn't show that they're right.", "quantities": [{"quantity": "log10 of the forward rate per second of the first step of decomposition, or of a ceiling on it, at 300 °C", "methods_and_checks": ["Single points in Gaussian bases in the DFT code, on PBE0-D3(BJ) structures, for the single steps that a search with the learned potential OrbMol-v2 found likeliest. Saddles have transition-state theory's rates, and bonds that break without one a ceiling, from rejoining at every collision. The rates are for 10 Pa of the vapour in 100 Pa of N2, and are forward ones alone, so less is lost where the products rejoin. Surfaces, chains and routes of several steps aren't counted, and can be far faster. Against 5 measured rates of silanes' and aluminium alkyls' eliminations at high pressure, the rates were off by a mean factor of 18.1 in ωB97M-V, 19.8 in PBE0-D3(BJ) and 86.0 in r²SCAN-D4. As free-energy barriers, in ωB97M-V, 8 differences between them of over 0.2 eV (0.68 on average) were 29% off, and 100% had the right sign. So ωB97M-V missed our pass mark (tenfold, with differences under 50% off and 85% right in sign). No transition metal's rate was checked, nor the slowing at low pressure."], "members": [{"member": "Ru(C2H5)Cp(CO)2", "note": "In ωB97M-V at 300 °C the fastest is Ru(C2H5)Cp(CO)2 → Ru(C2H5)Cp(CO) + CO, which has only a ceiling. It's for single molecules, with no oligomer counted. Its own record has doubts.", "ωB97M-V": 5.5, "PBE0-D3(BJ)": 3.3, "r²SCAN-D4": 2.2, "ωB97M(2)": 4.7, "CCSD(T)": 5.0}, {"member": "Ru(CH3)Cp(CO)2", "note": "In ωB97M-V at 300 °C the fastest is Ru(CH3)Cp(CO)2 → Ru(CH3)Cp(CO) + CO, which has only a ceiling. It's for single molecules, with no oligomer counted. Its own record has doubts.", "ωB97M-V": 1.1, "PBE0-D3(BJ)": -1.4, "r²SCAN-D4": -1.0, "ωB97M(2)": -0.7, "CCSD(T)": -0.1}], "agreement": {"margin": 0.5, "all methods": {"on_each_member's_sign": {"agree": 1, "disagree": 1}, "on_each_pair's_order": {"agree": 1, "disagree": 0}}, "PBE0-D3(BJ) against ωB97M-V": {"on_each_member's_sign": {"agree": 1, "disagree": 1}, "on_each_pair's_order": {"agree": 1, "disagree": 0}, "mean_difference": -2.35, "mean_absolute_difference_as_percent_of_the_mean_size": 71.2, "mean_absolute_difference_in_changes_between_members_as_percent_of_their_mean_size": 6.8}, "r²SCAN-D4 against ωB97M-V": {"on_each_member's_sign": {"agree": 1, "disagree": 1}, "on_each_pair's_order": {"agree": 1, "disagree": 0}, "mean_difference": -2.7, "mean_absolute_difference_as_percent_of_the_mean_size": 81.8, "mean_absolute_difference_in_changes_between_members_as_percent_of_their_mean_size": 27.3}, "ωB97M(2) against ωB97M-V": {"on_each_member's_sign": {"agree": 1, "disagree": 1}, "on_each_pair's_order": {"agree": 1, "disagree": 0}, "mean_difference": -1.3, "mean_absolute_difference_as_percent_of_the_mean_size": 39.4, "mean_absolute_difference_in_changes_between_members_as_percent_of_their_mean_size": 22.7}, "CCSD(T) against ωB97M-V": {"on_each_member's_sign": {"agree": 1, "disagree": 0, "too_close_to_tell": 1}, "on_each_pair's_order": {"agree": 1, "disagree": 0}, "mean_difference": -0.85, "mean_absolute_difference_as_percent_of_the_mean_size": 25.8, "mean_absolute_difference_in_changes_between_members_as_percent_of_their_mean_size": 15.9}}}]}